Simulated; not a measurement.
{"formula": "Gd2GeO5", "space_group": "Pnma", "property": "Mössbauer parameters", "of": {"nucleus": "155Gd"}, "method": {"name": "r²SCAN", "program": "dft", "known_error": "In our tests its isomer shifts missed 17 measured ones by 0.02 mm/s on average, of a range of 0.7."}, "notes": ["The parameters are for atoms at rest. Velocities are for the γ ray of 86.5 keV. The coupling is eQVzz, for the ground level's tabulated quadrupole moment Q of +1270 mb (Stone, IAEA, INDC(NDS)-0833, 2021). A site's number counts its element's sites in the structure's order.", "The isomer shift is against a source in SmPd₃, from the density at the nucleus by a straight line that is fitted to the measured shifts of 17 sites. Thirteen of those sites are in closely related silicides, and none is in an oxide. In our tests on three metals, Vzz was 0.4 to 1.6 times the measured one.", "Spin–orbit coupling is left out, which can move the gradients at and beside Gd. In our tests it moved some heavy elements' by next to nothing, and Bi's in Bi₂Se₃ by over half.", "The gradients are those of the magnetic state, whose order, uneven filling of the orbitals or slight distortion can give a site a gradient or an asymmetry that the structure's symmetry forbids.", "The remaining notes are on the crystal's structure and ground state.", "The gap in r²SCAN is typically 20 to 30% too narrow, by our tests.", "r²SCAN can choose the wrong magnetic order, or give one to a crystal that really has none."], "caution": "The crystal's structure or ground state is in some doubt; see the notes after the results.", "values": {"sites": {"Gd1": {"isomer_shift_mm_per_s": 0.53, "quadrupole_coupling_mm_per_s": 4.78, "Vzz_1e21_V_per_m2": 10.9, "asymmetry": 0.61, "Vzz_axis": "towards a neighbouring O"}, "Gd2": {"isomer_shift_mm_per_s": 0.54, "quadrupole_coupling_mm_per_s": 5.16, "Vzz_1e21_V_per_m2": 11.7, "asymmetry": 0.16, "Vzz_axis": "towards a neighbouring O"}}, "mean_isomer_shift_mm_per_s": 0.53}, "structure": {"cell": {"a": 10.435, "b": 3.758, "c": 11.086}, "sites": [["Gd", "4c", 0.1028, 0.25, 0.2181], ["Gd", "4c", 0.1368, 0.25, 0.5555], ["Ge", "4c", 0.1816, 0.25, 0.8754], ["O", "4c", 0.0186, 0.25, 0.841], ["O", "4c", 0.2232, 0.25, 0.033], ["O", "4c", 0.2652, 0.25, 0.7313], ["O", "4c", 0.268, 0.25, 0.3779], ["O", "4c", 0.4905, 0.25, 0.104]], "relaxed_in": "r²SCAN", "starting_structure": "a guess, made by putting other elements into another crystal's structure, and relaxing or resizing it with learned potentials"}, "ground_state": {"method": "r²SCAN", "program": "dft", "energy_above_hull_meV_per_atom": 7, "magnetic_order": "ferrimagnetic", "kind_of_order_is_decided_in_this_method": false}, "notes_on_the_results": {"notes": ["No hyperfine field is given, since in our tests at Eu and Gd its contact part was 3 to 8 times the whole measured field.", "The remaining notes are on the crystal's structure and ground state.", "The crystal lies 7 meV per atom above another structure of this formula, one from the Materials Project in space group P2_1/c.", "The magnetic order is undecided, since the lowest states are too close to rank with confidence.", "The gap depends on the order: in r²SCAN and on the same k-points, another state, with opposed spins and no net moment, has a gap that is 0.06 eV wider."]}, "run_times": {"this_property": ["r²SCAN single point with electric field gradients (32 atoms, 96 k-points, spin-polarised): 2.5 min on 16 vCPUs (AMD EPYC)."]}}